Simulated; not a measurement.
{"formula": "LaNiSi", "space_group": "P-6m2", "property": "Bader charges", "method": {"name": "r²SCAN, with Bader's analysis of the density", "program": "our DFT code", "known_error": "In our tests on over 100 crystals, our DFT code's and VASP's mean charges of an element differed by 0.01 e in the median, and by about 0.3 e at most, in perchlorates, where our DFT code's match a calculation with all the electrons."}, "notes": ["A Bader charge is not an oxidation state: in a salt it's usually smaller, and in an alloy it also counts how the atoms share the space.", "Our own script averages the atoms' charges, and gives any maximum of the density on a bond between two like atoms of a non-metal or metalloid to those atoms.", "Electrons between the atoms, as in an electride, count as an atom's unless the density has a maximum there."], "caution": "The crystal's structure or ground state is in some doubt; see the notes after the results.", "structure": {"cell": {"a": 4.033, "c": 4.385}, "sites": [["La", "1a", 0, 0, 0], ["Ni", "1d", "1/3", "2/3", 0.5], ["Si", "1f", "2/3", "1/3", 0.5]], "relaxed_in": "r²SCAN", "starting_structure": "a calculated one from the Alexandria database"}, "values": {"mean_charges_e": {"La": 1.5, "Ni": -0.79, "Si": -0.71}, "mean_basin_volumes_Å3": {"La": 22.2, "Ni": 18.2, "Si": 21.3}}, "ground_state": {"method": "r²SCAN", "program": "our DFT code", "energy_above_hull_meV_per_atom": 35, "magnetic_order": "none"}, "notes_on_the_results": {"notes": ["The remaining notes are on the crystal's structure and ground state.", "The crystal lies 35 meV per atom above another structure of this formula, one from Alexandria in space group P2_13.", "Another structure of this formula, one from the Materials Project in space group I4_1md, lies 9 meV per atom below the crystal."]}, "run_times": {"this_property": ["Our DFT code, r²SCAN single point with Bader charges (3 atoms, 4,335 k-points): 36 s on 4 vCPUs (Intel Xeon)."]}}